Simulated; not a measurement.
{"series": "Core levels of the products of the adsorption of compounds of Ti on Mo(110), with half a layer of O in threefold hollows (2×1)", "what_changes": "the ligands", "about": "These values are gathered from the members' own records, and the series may have further members that aren't given here. A pair of members is compared in the methods that have both. The methods disagree on it if two put it in opposite orders, each by more than any stated margin, and it's otherwise too close to tell if one is within that margin. Signs are counted likewise. A percentage is null where the mean size is within the margin. Agreement between methods doesn't show that they're right.", "quantities": [{"quantity": "Ti 2p3/2 binding energy from the Fermi level, in eV", "methods_and_checks": ["Plane-wave PAW DFT in VASP 6.6.1, as the difference of total energies with and without a core hole, corrected on a surface for the hole's periodic images. Each functional takes the same structure, which r²SCAN+rVV10 in our DFT code relaxed, mostly from a learned potential's proposal. Each element's binding energies are tied to one measured line, so the functionals' agreement on their size shows little, and it's their changes between members that test them. The runs have a frozen core, and on our test molecules r²SCAN's 2p shifts of Al, Si, P and S were on average 6 to 7% larger than all-electron PySCF's, by up to 0.6 eV, and some metals' were off by as large a share or more. A small shift whose initial- and final-state parts nearly cancel can be off by a larger one. A member with unlike atoms of an element gives the sort that its note names. Unless the quantity names an element, that atom can be of another element from one member to the next, as the one that binds comes first. Outside metals each face has its own zero, its vacuum level, so a change of binding energy between faces includes that of their potentials, and spectra wouldn't show it as it stands. Members can differ in their site and coverage, and their own records have the known errors."], "members": [{"member": "TiCl4", "note": "2p3/2 of Ti in Cl2Ti, bonded to 2 Cl, and to 2 O and Mo of the surface; its own record has a doubt; its sort is unchecked against measurements. The runs have no spin, and for such a Ti cases with and without spin compare poorly.", "RPBE": 455.48, "PBEsol": 455.44}, {"member": "Ti(OiPr)4", "note": "2p3/2 of Ti in C9H21O3Ti, bonded to 3 O, and to 2 O of the surface; its own record has a doubt; its sort is unchecked against measurements. The runs have no spin, and for such a Ti cases with and without spin compare poorly.", "RPBE": 456.07, "PBEsol": 456.01}]}, {"quantity": "shift of the named atom's line from the free molecule's, in eV", "methods_and_checks": ["Plane-wave PAW DFT in VASP 6.6.1, as the difference of total energies with and without a core hole, corrected on a surface for the hole's periodic images. Each functional takes the same structure, which r²SCAN+rVV10 in our DFT code relaxed, mostly from a learned potential's proposal. Each element's binding energies are tied to one measured line, so the functionals' agreement on their size shows little, and it's their changes between members that test them. The runs have a frozen core, and on our test molecules r²SCAN's 2p shifts of Al, Si, P and S were on average 6 to 7% larger than all-electron PySCF's, by up to 0.6 eV, and some metals' were off by as large a share or more. A small shift whose initial- and final-state parts nearly cancel can be off by a larger one. A member with unlike atoms of an element gives the sort that its note names. Unless the quantity names an element, that atom can be of another element from one member to the next, as the one that binds comes first. Outside metals each face has its own zero, its vacuum level, so a change of binding energy between faces includes that of their potentials, and spectra wouldn't show it as it stands. Members can differ in their site and coverage, and their own records have the known errors."], "members": [{"member": "TiCl4", "note": "2p3/2 of Ti in Cl2Ti, bonded to 2 Cl, and to 2 O and Mo of the surface; counted from free TiCl4's Ti bonded to 4 Cl; its own record has a doubt; its sort is unchecked against measurements. The runs have no spin, and for such a Ti cases with and without spin compare poorly.", "RPBE": -4.22, "PBEsol": -3.96}, {"member": "Ti(OiPr)4", "note": "2p3/2 of Ti in C9H21O3Ti, bonded to 3 O, and to 2 O of the surface; counted from free Ti(OiPr)4's Ti bonded to 4 O; its own record has a doubt; its sort is unchecked against measurements. The runs have no spin, and for such a Ti cases with and without spin compare poorly.", "RPBE": -1.03, "PBEsol": -0.81}]}, {"quantity": "shift from the substrate's own line, of a surface atom that the species has changed, in eV", "methods_and_checks": ["Plane-wave PAW DFT in VASP 6.6.1, as the difference of total energies with and without a core hole, corrected on a surface for the hole's periodic images. Each functional takes the same structure, which r²SCAN+rVV10 in our DFT code relaxed, mostly from a learned potential's proposal. Each element's binding energies are tied to one measured line, so the functionals' agreement on their size shows little, and it's their changes between members that test them. The runs have a frozen core, and on our test molecules r²SCAN's 2p shifts of Al, Si, P and S were on average 6 to 7% larger than all-electron PySCF's, by up to 0.6 eV, and some metals' were off by as large a share or more. A small shift whose initial- and final-state parts nearly cancel can be off by a larger one. A member with unlike atoms of an element gives the sort that its note names. Unless the quantity names an element, that atom can be of another element from one member to the next, as the one that binds comes first. Outside metals each face has its own zero, its vacuum level, so a change of binding energy between faces includes that of their potentials, and spectra wouldn't show it as it stands. Members can differ in their site and coverage, and their own records have the known errors."], "members": [{"member": "TiCl4", "note": "3d5/2 of surface Mo bonded to O and 10 Mo, and to Cl of the species; its sort is unchecked against measurements", "r²SCAN": 0.25, "RPBE": 0.22, "PBEsol": 0.22}, {"member": "Ti(OiPr)4", "note": "3d5/2 of surface Mo bonded to O and 10 Mo, and to O of the species; its sort is unchecked against measurements", "r²SCAN": 0.31, "RPBE": 0.26, "PBEsol": 0.27}], "agreement": {"margin": 0.1, "all methods": {"on_each_member's_sign": {"agree": 2, "disagree": 0}, "on_each_pair's_order": {"agree": 0, "disagree": 0}}, "RPBE against r²SCAN": {"on_each_member's_sign": {"agree": 2, "disagree": 0}, "on_each_pair's_order": {"agree": 0, "disagree": 0}, "mean_difference": -0.04, "mean_absolute_difference_as_percent_of_the_mean_size": 14.3, "mean_absolute_difference_in_changes_between_members_as_percent_of_their_mean_size": null}, "PBEsol against r²SCAN": {"on_each_member's_sign": {"agree": 2, "disagree": 0}, "on_each_pair's_order": {"agree": 0, "disagree": 0}, "mean_difference": -0.035, "mean_absolute_difference_as_percent_of_the_mean_size": 12.5, "mean_absolute_difference_in_changes_between_members_as_percent_of_their_mean_size": null}}}]}